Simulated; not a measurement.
{"formula": "AgIr(SO4)2", "space_group": "C2/m", "property": "point defect", "of": {"defect": "Cd on Ag's site"}, "method": {"name": "r²SCAN supercell at one k-point, searched from several starting structures in PBEsol, corrected for its size, and set against HSE06's band edges", "program": "VASP 6.6.1, with our DFT code for the band edges and the permittivity, and pydefect 0.10.1 for the correction"}, "notes": ["Charges from +1 to −1 were calculated, in a supercell of 96 atoms whose images lie 10.5 Å apart. There, at one mean-value k-point, away from Γ, VASP relaxed ten defect structures with PBEsol, and then, with r²SCAN, the best at each charge that the defect held. A relaxation stops, often at its first step in the second functional, once it is predicted to gain under 4 meV more in the first or 8 meV in the second, and that gain is counted. One that runs out of steps may have up to 50 meV left. The size correction (after Kumagai and Oba) uses a static permittivity of 5.0 to 9.9 by axis.", "O₂ is taken as no richer than at 1000 K and 1 bar, and all else is at 0 K.", "Only the nearest neighbours are listed, so longer bonds may be left out. In such a compound of Ir, HSE06's gap may be too wide as well as too narrow, and the levels' depths err with it. The edges' error also passes into the formation energies of charged states, and of those with a shallow or localised carrier.", "The remaining notes are on the crystal's structure and ground state.", "r²SCAN puts Cu's and Ag's filled d levels too high, so such a compound's gap is typically 0.8 to 1.5 eV too narrow, and can close."], "caution": "Some of these results are doubtful; see the notes after them.", "structure": {"cell": {"a": 7.971, "b": 5.164, "c": 7.334, "beta": 93.21}, "sites": [["Ag", "2a", 0, 0, 0], ["Ir", "2c", 0, 0, 0.5], ["S", "4i", 0.3666, 0, 0.7143], ["O", "4i", 0.2544, 0, 0.5464], ["O", "4i", 0.2884, 0, 0.8865], ["O", "8j", 0.0209, 0.2643, 0.2932]], "relaxed_in": "r²SCAN", "starting_structure": "a calculated one, made by putting other elements into a structure from the Materials Project or the Crystallography Open Database and relaxing it with the learned potential PET-OMat"}, "values": {"host_band_gap_eV": 3.62, "stable_charges": [1, 0], "further_charges_may_be_stable": true, "transition_levels": [{"charges": "+1/0", "above_valence_band_eV": 2.19, "below_conduction_band_eV": 1.43, "kind": "electron localised at the defect"}], "formation_energy_with_fermi_level_at_valence_band_top_eV": {"+1": 0.12, "0": 2.32}, "formation_energy_with_fermi_level_in_mid_gap_eV": 1.93, "growth_for_these_energies": {"favours_the_defect": "most", "chemical_potentials_from_elements_at_0_K_eV": {"Cd": -3.19, "Ag": -0.47}, "in_equilibrium_with": ["solid IrO₂ from the Materials Project", "solid Ir₂S₃ from the Materials Project", "solid Ag₂S₂O₇ from the Materials Project", "solid CdS₂O₇ from the Materials Project"]}, "unpaired_electrons": {"+1": 0, "0": 1}, "capture_of_a_carrier": {"charge_before": 0, "captures": "hole", "zero_phonon_line_eV": 2.19, "relaxation_energy_eV": 1.12, "mean_phonon_energy_meV": 63, "huang_rhys_factor": 17.7, "classical_barrier_to_nonradiative_capture_eV": 0.26, "emission_peak_if_radiative_eV": 1.08, "emission_width_at_300_K_eV": 0.68}}, "ground_state": {"method": "r²SCAN", "program": "our DFT code", "energy_above_hull_meV_per_atom": 0, "magnetic_order": "none"}, "notes_on_the_results": {"notes": ["Aligned by the mean electrostatic potential, HSE06's valence-band top lies 0.92 eV below r²SCAN's, and its conduction-band bottom 0.59 eV above r²SCAN's, whose gap is 2.11 eV with the supercell's settings. These values leave out spin–orbit coupling, which hardly changes the ground state's gap. Unless it is said below, a deep level stays put while those edges move, so its depth changes by that edge's shift.", "At the level (+1/0) the electron is localised on a single Ir (one with 6 O neighbours). Its energy is taken from the orbital that it fills, in the distorted cell with that orbital empty, since r²SCAN would spread it out, and moves with the conduction-band bottom from r²SCAN to HSE06. It isn't known whether the defect can turn negative, since no starting structure put a second electron into the first one's distortion.", "At a charge of +1, it has 6 O at 2.41 Å, where Ag had 6 O at 2.49 to 2.54 Å. At a charge of 0 the defect has the localised electron. 70% of its orbital is on one Ir, with 15% in all on two O nearby. The Ir's 6 bonds to O, of 2.04 to 2.09 Å, lengthen by between 0.01 and 0.29 Å.", "At a charge of 0 the defect can capture a hole from the valence-band top, which frees 2.19 eV. The atoms then move, by 3.3 amu^½ Å in mass-weighted distance, and give 1.12 eV to phonons, so the emission peaks at 1.08 eV. Of that relaxation, 0.23 eV is the correction for the cell's size, mostly for the ions' polarisation beyond it. The motion and its forces are only those within the cell. By the forces that set off that motion, the phonons' mean energy is 63 meV, and so the Huang–Rhys factor is 18. That makes the band 0.62 eV wide at half its height in the cold, and 0.68 eV at 300 K. The two states' parabolas cross 0.26 eV up, which is the classical barrier to capture without light. Any error in HSE06's gap passes into these energies. Stiff modes rule the phonons' mean energy, so the Huang–Rhys factor is a lower bound. The hole is taken from its band's edge, though by this method it first traps itself in this crystal, by 0.31 eV, which would lower the zero-phonon line by as much. In our tests in GaN, this method's emission peaks were 0.15 to 0.9 eV too low.", "At a charge of −1 the extra electrons spread widely from each of the search's usual starting structures that settled in PBEsol, whose conduction band lies too low. A DX centre isn't ruled out.", "By this method an electron also traps itself in the perfect crystal, by 0.82 eV, so no more than the rest of its depth binds it to the defect."], "on_the_method": {"known_error": "Twenty donors' levels were 0.15 eV from measured ones on average, but the seven deeper than 0.1 eV were 0.4 off and the worst 1.4; formation energies were 0.5 eV off for Schottky and Frenkel pairs, nearly all in halides, and a like calculation of neutral oxygen vacancies was 0.8 eV off."}}, "run_times": {"this_property": ["Our DFT code, r²SCAN single point (12 atoms, 64 k-points): 7 s on 4 vCPUs (Intel Xeon 6975P-C).", "Our DFT code, HSE06 single point with band energies (12 atoms, 64 k-points, bands at 3 k-points): 55 s on 16 vCPUs (Intel Xeon).", "Our DFT code, r²SCAN single point with band energies (12 atoms, 147 k-points, bands at 4 k-points): 7 s on 4 vCPUs (AMD EPYC 9R45).", "Our DFT code, r²SCAN DFPT Γ-point phonons, permittivity and Born charges with their ground state (12 atoms, 96 k-points, further k-points of its own for the field's response): 40 s on 16 vCPUs (AMD EPYC).", "pydefect, finite-size charge corrections, 15 runs: 2 to 4 s each on 4 vCPUs, summing to 36 s.", "Its runs, timed or not, include those on the perfect crystal, and any on an element, but not those behind its hull of competing phases."]}}